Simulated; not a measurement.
{"formula": "LiSrC3O3N3", "space_group": "C2/c", "property": "elastic stiffness", "method": {"name": "r²SCAN, from the stresses under strains of about 1% with the atoms relaxed, at 0 K", "program": "dft", "known_error": "In our tests of r²SCAN on semiconductors and insulators without moments, the bulk modulus was typically 6% from the measured one (167 crystals), and the shear modulus 4%, mostly too high (57)."}, "notes": ["The constants are the independent ones, in Voigt's notation, with x along a and y in the plane of a and b.", "The first three moduli are a polycrystal's, as Hill's means of Reuss's and Voigt's bounds, and they give the sound speeds and the Debye temperature. The hydrostatic bulk modulus is a single crystal's, in the limit of zero pressure. The minimum conductivity is Cahill's estimate of what vibrations alone would carry in the same solid fully disordered, at high temperature, and isn't the crystal's.", "An elastically stable crystal can still have unstable vibrations.", "The remaining notes are on the crystal's structure and ground state.", "The gap in r²SCAN is typically 20 to 30% too narrow, by our tests."], "caution": "Some of these results are doubtful; see the notes after them.", "structure": {"cell": {"a": 11.679, "b": 6.806, "c": 12.407, "beta": 102.87}, "sites": [["Li", "8f", 0.1471, 0.132, 0.0729], ["Sr", "8f", 0.1691, 0.1026, 0.3439], ["C", "8f", 0.0203, 0.2126, 0.6273], ["C", "8f", 0.0786, 0.4669, 0.1518], ["C", "8f", 0.1162, 0.4617, 0.9148], ["O", "8f", 0.042, 0.0277, 0.6392], ["O", "8f", 0.164, 0.3435, 0.1784], ["O", "8f", 0.2221, 0.4758, 0.4471], ["N", "8f", 0.0324, 0.4012, 0.381], ["N", "8f", 0.093, 0.2659, 0.915], ["N", "8f", 0.1082, 0.3414, 0.6582]], "relaxed_in": "r²SCAN", "starting_structure": "a measured one from the Crystallography Open Database"}, "values": {"bulk_modulus_GPa": 64.7, "shear_modulus_GPa": 30.4, "young_modulus_GPa": 78.8, "poisson_ratio": 0.3, "elastically_stable": true, "elastic_constants_GPa": {"C11": 150, "C12": 57.2, "C13": 36.6, "C22": 179, "C23": 25.4, "C33": 74.3, "C44": 15.3, "C55": 21.6, "C66": 48.5, "C15": 20.3, "C25": 5.3, "C35": -0.3, "C46": 8.3}, "density_g_per_cm3": 3.05, "hydrostatic_bulk_modulus_GPa": 58.1, "bulk_modulus_bounds_GPa": [58.1, 71.3], "shear_modulus_bounds_GPa": [24.8, 36.0], "universal_anisotropy_index": 2.5, "bulk_over_shear_modulus": 2.13, "young_moduli_along_x_y_z_GPa": [104, 155, 63.2], "linear_compressibilities_along_x_y_z_per_TPa": [3.37, 3.1, 10.7], "longitudinal_sound_speed_km_per_s": 5.88, "transverse_sound_speed_km_per_s": 3.16, "mean_sound_speed_km_per_s": 3.53, "debye_temperature_K": 473, "minimum_lattice_thermal_conductivity_W_per_m_K": 1.4}, "ground_state": {"method": "r²SCAN", "program": "dft", "energy_above_hull_meV_per_atom": 0, "magnetic_order": "none"}, "notes_on_the_results": {"notes": ["The crystal is so anisotropic that its polycrystal's shear modulus, and what follows from that, is only a rough guide."]}, "run_times": {"this_property": ["r²SCAN relaxation in a fixed cell for the elastic constants, 9 runs (44 atoms, 42 k-points): from 19 s (3 steps) to 90 s (7 steps) on 16 vCPUs (AMD EPYC), summing to 6.6 min."]}}